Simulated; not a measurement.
{"formula": "C10H28Cl4N4O4", "space_group": "P-1", "property": "relaxed structure and formation energy", "method": {"name": "r²SCAN+rVV10", "program": "dft", "known_error": "On molecular and organic crystals with hydrogen in our tests, none with a Hubbard U, it put 14 formation energies 0.1 eV per atom below their measured enthalpies, and made volumes 5% too small, on average. Its competing phases and elements may have used any of our builds. Put on one zero, their energies agreed within 0.13 meV per atom in nine of ten, but about one magnetic run in fifty ended in another state."}, "notes": ["The hull is built from a list of measured and predicted phases of these elements, in the same method. Most of those were relaxed by a learned potential and then loosely by DFT, which in a few left the potential's cell as it was.", "The formation energy leaves out zero-point energy, which matters with so much hydrogen, and in our tests those of compounds rich in N–H bonds lay 0.06 to 0.19 eV per atom below their measured enthalpies.", "The cohesive energy is relative to free atoms, and not to free molecules.", "An organic compound can lie far above the hull and still keep, since its bonds change only over high barriers.", "The groups are judged by their atoms' distances, and leave out bonds to metals.", "A label such as C1 counts that element's sites, in the structure's order.", "The formation energy is relative to graphite, H₂ molecules, O₂ molecules, N₂ molecules and Cl₂ molecules.", "Our list of phases has no other structure of this formula, so none was compared.", "In a crystal of molecules, the gap in r²SCAN+rVV10 was typically 35 to 45% narrower than by G₀W₀ in our tests."], "values": {"formation_energy_eV_per_atom": -0.305, "energy_above_hull_meV_per_atom": 315, "cohesive_energy_eV_per_atom": 3.87, "band_gap_eV": 5.82, "gap_is_direct": false, "least_direct_gap_eV": 5.87, "density_g_per_cm3": 1.47, "volume_Å3_per_atom": 9.26, "magnetic_order": "none", "covalent_groups_of_non_metals_per_formula_unit": {"C10H28N4O4": 1}, "dimensions_of_bonding": 0, "is_polar": false, "nearest_neighbours_Å": {"H–N": 1.05, "C–H": 1.09, "O–N": 1.41, "H–Cl": 1.97}, "neighbours": {"C1 and C2": "2 H at 1.09 Å (109 to 110° apart), 1 O at 1.45 Å and 1 C at 1.51 to 1.52 Å (O–C–C 106 to 113°)", "C3": "2 H at 1.09 Å (106° apart) and 2 C at 1.51 and 1.52 Å (C–C–C 113°)", "C4 and C5": "2 H at 1.09 Å (109° apart), 1 N at 1.47 to 1.48 Å and 1 C at 1.51 Å (N–C–C 113 to 114°)", "H1, H2, H4, H5, H8, H10, H11, H12, H13 and H14": "1 C at 1.09 Å", "H3": "1 N at 1.05 Å, facing 1 Cl at 2.15 Å (N–H···Cl 151°)", "H6, H7 and H9": "1 N at 1.06 Å, facing 1 Cl at 1.97 to 1.98 Å (N–H···Cl 163 to 172°)", "O1 and O2": "1 N at 1.41 to 1.42 Å and 1 C at 1.45 Å (N–O–C 110 to 111°)", "N1 and N2": "2 H at 1.05 to 1.06 Å (108 to 111° apart), 1 O at 1.41 to 1.42 Å and 1 C at 1.47 to 1.48 Å (O–N–C 108°)", "Cl1": "1 H at 1.97 Å", "Cl2": "2 H at 1.97 and 1.98 Å (136° apart)"}, "lowest_mixture_of_other_formulas": [{"formula": "NH4Cl", "space_group": "P-43m", "share_of_atoms": 0.48, "formation_energy_eV_per_atom": -0.706, "structure_is_from": "the Materials Project"}, {"formula": "H2O", "space_group": "R-3", "share_of_atoms": 0.24, "formation_energy_eV_per_atom": -1.067, "structure_is_from": "the Materials Project"}, {"formula": "C", "share_of_atoms": 0.18}, {"formula": "CH4", "space_group": "I-43m", "share_of_atoms": 0.1, "formation_energy_eV_per_atom": -0.258, "structure_is_from": "the Materials Project"}], "energy_above_that_mixture_meV_per_atom": 315}, "structure": {"cell": {"a": 7.645, "b": 8.307, "c": 8.623, "alpha": 67.17, "beta": 68.03, "gamma": 88.73}, "sites": [["C", "2i", 0.1149, 0.1019, 0.109], ["C", "2i", 0.1272, 0.309, 0.257], ["C", "2i", 0.1426, 0.291, 0.0841], ["C", "2i", 0.3769, 0.804, 0.4417], ["C", "2i", 0.3852, 0.7636, 0.283], ["H", "2i", 0.0217, 0.9702, 0.7804], ["H", "2i", 0.038, 0.3574, 0.0327], ["H", "2i", 0.1018, 0.7843, 0.3], ["H", "2i", 0.125, 0.0957, 0.9815], ["H", "2i", 0.1367, 0.4475, 0.2363], ["H", "2i", 0.1853, 0.5753, 0.6355], ["H", "2i", 0.2283, 0.725, 0.7191], ["H", "2i", 0.2385, 0.2513, 0.3017], ["H", "2i", 0.2683, 0.8154, 0.0891], ["H", "2i", 0.2828, 0.3589, 0.9783], ["H", "2i", 0.3624, 0.6216, 0.3212], ["H", "2i", 0.3831, 0.9448, 0.4092], ["H", "2i", 0.4757, 0.1793, 0.8286], ["H", "2i", 0.4995, 0.7583, 0.4736], ["O", "2i", 0.046, 0.7888, 0.5866], ["O", "2i", 0.2681, 0.023, 0.1571], ["N", "2i", 0.2067, 0.7106, 0.6106], ["N", "2i", 0.2425, 0.839, 0.208], ["Cl", "2i", 0.1759, 0.339, 0.6331], ["Cl", "2i", 0.3509, 0.7622, 0.8711]], "relaxed_in": "r²SCAN+rVV10", "before_relaxation": {"source": "a measured one from the Crystallography Open Database", "space_group": "P-1", "cell": {"a": 7.692, "b": 8.392, "c": 8.67, "alpha": 67.41, "beta": 68.13, "gamma": 88.97}, "sites": [["C", "2i", 0.1143, 0.1011, 0.1116], ["C", "2i", 0.1255, 0.3042, 0.2626], ["C", "2i", 0.1429, 0.2871, 0.0894], ["C", "2i", 0.3764, 0.8029, 0.4382], ["C", "2i", 0.3817, 0.7629, 0.2805], ["H", "2i", 0.0101, 0.9607, 0.7903], ["H", "2i", 0.0483, 0.3502, 0.0472], ["H", "2i", 0.1189, 0.7908, 0.2932], ["H", "2i", 0.12, 0.0973, 0.9971], ["H", "2i", 0.1314, 0.4291, 0.2409], ["H", "2i", 0.1895, 0.5952, 0.6308], ["H", "2i", 0.2236, 0.7206, 0.7041], ["H", "2i", 0.2345, 0.261, 0.2924], ["H", "2i", 0.2546, 0.8175, 0.1065], ["H", "2i", 0.2701, 0.3441, 0.994], ["H", "2i", 0.3609, 0.6347, 0.321], ["H", "2i", 0.3798, 0.9302, 0.4033], ["H", "2i", 0.4905, 0.1925, 0.8184], ["H", "2i", 0.4912, 0.7701, 0.4616], ["O", "2i", 0.0487, 0.7916, 0.5832], ["O", "2i", 0.2672, 0.0217, 0.158], ["N", "2i", 0.2079, 0.7115, 0.6075], ["N", "2i", 0.2392, 0.8392, 0.2068], ["Cl", "2i", 0.1752, 0.3409, 0.6356], ["Cl", "2i", 0.3474, 0.7638, 0.8701]]}}, "measured": ["Measured at 120 K: a = 7.692 Å, b = 8.392 Å, c = 8.670 Å, α = 67.41°, β = 68.13° and γ = 88.97° (Acta Crystallographica C, 2004; COD 2013962). The relaxed volume is 2.4% smaller. In the measured cell, the relaxed fractional coordinates put every atom but H within 0.05 Å of its measured place, and every H within 0.17 Å. A measured place of H is often rough, above all where it was found with X-rays, which hardly see H and put it too near the atom that it is bonded to."], "notes_on_the_results": {"notes": ["DFT reaches this structure both by itself and after a learned potential has taken the relaxation's first steps. No distortion of lower symmetry was looked for, except any that an order of spins or orbitals brings, so the crystal may be unstable against one.", "The strongest bonds, judged by their lengths, form separate C₁₀H₂₈O₄N₄ groups and single Cl atoms, and the shortest contact between those is H–Cl at 1.97 Å. Between atoms other than H it is N–Cl at 3.01 Å.", "No moments survive from a start with parallel spins.", "The band gap is indirect, from the zone-boundary point k = (0, 0.5, 0.5) to the zone-boundary point k = (0, 0.5, 0). The least direct gap lies at the zone-boundary point k = (0, 0.5, 0). Here k is in the reciprocal axes of the conventional cell."]}, "run_times": {"relaxation_and_ground_state": ["The learned potential PET-MAD, first guess at the structure, which DFT may not use (50 atoms): 2.6 min on 4 vCPUs (AMD EPYC).", "r²SCAN+rVV10 single point, 2 runs (50 atoms, 3×3×3 k-mesh, spin-polarised): 14 to 15 s each on 16 vCPUs (AMD EPYC).", "r²SCAN+rVV10 relaxation, 4 runs (50 atoms): from 18 s (100 k-points, 2 steps) to 35 s (3×3×3 k-mesh, 13 steps) on 16 vCPUs (AMD EPYC), summing to 94 s.", "r²SCAN+rVV10 single point with band energies, 2 runs (50 atoms, 3×3×3 k-mesh): 16 s (bands at 74 k-points) and 19 s (bands at 125 k-points) on 16 vCPUs (AMD EPYC).", "Together these used 52 vCPU-minutes."]}}